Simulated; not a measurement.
{"formula": "Cs2BeF4", "space_group": "Pnma", "property": "elastic stiffness", "method": {"name": "r²SCAN, from the stresses under strains of about 1% with the atoms relaxed, at 0 K", "program": "dft", "known_error": "In our tests of r²SCAN on semiconductors and insulators without moments, the bulk modulus was typically 6% from the measured one (167 crystals), and the shear modulus 4%, mostly too high (57)."}, "notes": ["The constants are the independent ones, in Voigt's notation, with x along a and y in the plane of a and b.", "The first three moduli are a polycrystal's, as Hill's means of Reuss's and Voigt's bounds, and they give the sound speeds and the Debye temperature. The hydrostatic bulk modulus is a single crystal's, in the limit of zero pressure. The minimum conductivity is Cahill's estimate of what vibrations alone would carry in the same solid fully disordered, at high temperature, and isn't the crystal's.", "An elastically stable crystal can still have unstable vibrations.", "The remaining notes are on the crystal's structure and ground state.", "The gap of a halide in r²SCAN is typically 25 to 35% too narrow, by our tests."], "caution": "The crystal's structure or ground state is in some doubt; see the notes after the results.", "values": {"bulk_modulus_GPa": 28.5, "shear_modulus_GPa": 13.0, "young_modulus_GPa": 33.9, "poisson_ratio": 0.3, "elastically_stable": true, "elastic_constants_GPa": {"C11": 41.6, "C12": 21.0, "C13": 22.0, "C22": 46.5, "C23": 19.6, "C33": 43.0, "C44": 13.6, "C55": 15.1, "C66": 14.3}, "density_g_per_cm3": 4.36, "hydrostatic_bulk_modulus_GPa": 28.5, "bulk_modulus_bounds_GPa": [28.5, 28.5], "shear_modulus_bounds_GPa": [12.9, 13.2], "universal_anisotropy_index": 0.1, "bulk_over_shear_modulus": 2.18, "young_moduli_along_x_y_z_GPa": [27.1, 33.6, 29.4], "linear_compressibilities_along_x_y_z_per_TPa": [12.1, 10.9, 12.1], "longitudinal_sound_speed_km_per_s": 3.24, "transverse_sound_speed_km_per_s": 1.73, "mean_sound_speed_km_per_s": 1.93, "debye_temperature_K": 215, "minimum_lattice_thermal_conductivity_W_per_m_K": 0.52}, "structure": {"cell": {"a": 8.155, "b": 6.129, "c": 10.698}, "sites": [["Cs", "4c", 0.0149, 0.25, 0.1878], ["Cs", "4c", 0.3369, 0.25, 0.905], ["Be", "4c", 0.256, 0.25, 0.5838], ["F", "4c", 0.1947, 0.25, 0.4454], ["F", "4c", 0.4458, 0.25, 0.5918], ["F", "8d", 0.1872, 0.0425, 0.6494]], "relaxed_in": "r²SCAN", "starting_structure": "a calculated one from the Materials Project"}, "ground_state": {"method": "r²SCAN", "program": "dft", "energy_above_hull_meV_per_atom": 0, "magnetic_order": "none"}, "notes_on_the_results": {"notes": ["The remaining notes are on the crystal's structure and ground state.", "Learned potentials relaxed some other structures of this formula and put them higher, and DFT didn't calculate them, so one may still be lower."]}, "run_times": {"this_property": ["r²SCAN relaxation in a fixed cell for the elastic constants, 7 runs (28 atoms, 36 k-points): from 9 s (2 steps) to 24 s (4 steps) on 16 vCPUs (AMD EPYC), summing to 1.9 min."]}}